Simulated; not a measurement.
{"formula": "CsKMg2Bi2", "space_group": "P4mm", "property": "relaxed structure and formation energy", "method": {"name": "r²SCAN+rVV10", "program": "dft"}, "notes": ["A learned potential took the relaxation's first steps, and DFT finished it. No distortion of lower symmetry was looked for, except any that an order of spins or orbitals brings, so the crystal may be unstable against one.", "The values with spin–orbit coupling rest on a further run, with no atom moved. All the others leave it out. In our tests on four compounds of Pb, formation energies lay 0.12 eV per atom below measured enthalpies on average without the coupling, and 0.03 below with it.", "The hull is built from a list of measured and predicted phases of these elements, in the same method. Most of those were relaxed by a learned potential and then loosely by DFT, which in a few left the potential's cell as it was.", "Without spin–orbit coupling, which lowers free atoms of Tl, Pb, Bi and Po, the cohesive energy is too high.", "A label such as Bi1 counts that element's sites, in the structure's order.", "The formation energy is relative to bcc Cs, bcc K, hcp Mg and rhombohedral Bi.", "Our list of phases has no other structure of this formula, so none was compared.", "Its two gaps alone don't show whether spin–orbit coupling has inverted the bands.", "Without spin–orbit coupling, the gap in r²SCAN+rVV10 of a compound of Pb, Bi or Po can be far wider than the real one, as it is in PbTe and Bi₂Te₃.", "With spin–orbit coupling a gap in r²SCAN+rVV10 is usually too narrow, unless the bands are inverted, so it needn't be nearer the real one than the gap without."], "structure": {"cell": {"a": 4.938, "c": 8.839}, "sites": [["Cs", "1a", 0, 0, 0], ["K", "1b", 0.5, 0.5, 0.307], ["Mg", "2c", 0.5, 0, 0.636], ["Bi", "1a", 0, 0, 0.4422], ["Bi", "1b", 0.5, 0.5, 0.8251]], "relaxed_in": "r²SCAN+rVV10", "before_relaxation": {"source": "a calculated one from the Open Quantum Materials Database", "space_group": "P4mm", "cell": {"a": 5.004, "c": 8.912}, "sites": [["Cs", "1a", 0, 0, 0], ["K", "1b", 0.5, 0.5, 0.3074], ["Mg", "2c", 0.5, 0, 0.6399], ["Bi", "1a", 0, 0, 0.4455], ["Bi", "1b", 0.5, 0.5, 0.8308]]}}, "values": {"formation_energy_eV_per_atom": -0.62, "energy_above_hull_meV_per_atom": 13, "cohesive_energy_eV_per_atom": 2.36, "band_gap_eV": 0.84, "gap_is_direct": false, "least_direct_gap_eV": 0.93, "density_g_per_cm3": 4.92, "volume_Å3_per_atom": 35.92, "magnetic_order": "none", "formation_energy_with_spin_orbit_eV_per_atom": -0.599, "band_gap_with_spin_orbit_eV": 0.29, "least_direct_gap_with_spin_orbit_eV": 0.39, "dimensions_of_bonding": 3, "is_polar": true, "nearest_neighbours_Å": {"Mg–Bi": 2.98, "K–Bi": 3.69, "Cs–Bi": 3.82}, "neighbours": {"Cs": "5 Bi (4 at 3.82 and 1 at 3.91 Å), 4 Mg at 4.06 Å and 4 K at 4.42 Å", "K": "5 Bi (4 at 3.69 and 1 at 4.26 Å), 4 Mg at 3.82 Å and 4 Cs at 4.42 Å [1 more Bi at 4.58 Å]", "Mg": "4 Bi (2 at 2.98 and 2 at 3.01 Å), 4 Mg at 3.49 Å, 2 K at 3.82 Å and 2 Cs at 4.06 Å", "Bi1": "4 Mg at 3.01 Å, 4 K at 3.69 Å and 1 Cs at 3.91 Å", "Bi2": "4 Mg at 2.98 Å, 4 Cs at 3.82 Å and 1 K at 4.26 Å [1 more K at 4.58 Å]"}, "lowest_mixture_of_other_formulas": [{"formula": "CsMgBi", "space_group": "P4/nmm", "share_of_atoms": 0.5, "formation_energy_eV_per_atom": -0.643, "structure_is_by_analogy": true}, {"formula": "KMgBi", "space_group": "P4/nmm", "share_of_atoms": 0.5, "formation_energy_eV_per_atom": -0.622, "structure_is_from": "the Materials Project"}], "energy_above_that_mixture_meV_per_atom": 13}, "notes_on_the_results": {"notes": ["No moments survive from a start with parallel spins.", "The band gap is indirect, from Z to Γ. The least direct gap lies at Γ."], "on_the_method": {"known_error": "On compounds with a large volume per atom in our tests, it missed measured formation enthalpies by 0.06 eV per atom and volumes by 1.7% on average. Its competing phases and elements may have used any of our builds. Put on one zero, their energies agreed within 0.13 meV per atom in nine of ten, but about one magnetic run in fifty ended in another state."}}, "run_times": {"relaxation_and_ground_state": ["The learned potential PET-MAD, first guess at the structure, which DFT may not use (6 atoms): 11 s on 4 vCPUs (AMD EPYC).", "r²SCAN+rVV10 single point, 2 runs (6 atoms, 75 k-points): 9 s and 17 s (spin-polarised) on 4 vCPUs (Intel Xeon).", "r²SCAN+rVV10 relaxation, 2 runs (6 atoms): 14 s (96 k-points, 6 steps) and 14 s (192 k-points, 2 steps) on 4 vCPUs (Intel Xeon).", "r²SCAN+rVV10 single point with band energies, 2 runs (6 atoms, 100 k-points): 9 s (bands at 6 k-points) and 17 s (bands at 66 k-points) on 4 vCPUs (Intel Xeon).", "r²SCAN+rVV10+SOC single point with band energies, 2 runs (6 atoms, 75 k-points): 7 s (with a search for the band edges over many further k-points) and 14 s (bands at 12 k-points) on 16 vCPUs (Intel Xeon).", "Together these used 12 vCPU-minutes."]}}